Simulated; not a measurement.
{"formula": "C2H5Cl3O", "space_group": "Pca2_1", "property": "band gap", "method": {"name": "HSE06, without phonons or spin–orbit coupling, but for the values that name the coupling", "program": "dft", "known_error": "In our tests on crystals of molecules or rare-gas atoms, HSE06's gap was 2 to 4.6 eV narrower than our G₀W₀'s and 3.8 narrower than one measured band gap, though 0.3 above one edge of absorption."}, "notes": ["HSE06's band edges were sought on its k-mesh, at points where the ground state's bands lie at or near their edges, and where its own levels pointed to a narrower gap. So a place that symmetry doesn't fix is usually taken from those bands, and is only rough.", "Coordinates of k are in the reciprocal axes of the conventional cell."], "structure": {"cell": {"a": 19.078, "b": 7.241, "c": 4.337}, "sites": [["C", "4a", 0.1129, 0.1993, 0], ["C", "4a", 0.1755, 0.7265, 0.2726], ["H", "4a", 0.155, 0.7002, 0.0423], ["H", "4a", 0.1372, 0.1371, 0.2012], ["H", "4a", 0.1316, 0.7273, 0.4348], ["H", "4a", 0.2113, 0.6145, 0.335], ["H", "4a", 0.2378, 0.9124, 0.4614], ["O", "4a", 0.2105, 0.9005, 0.2675], ["Cl", "4a", 0.0508, 0.366, 0.1204], ["Cl", "4a", 0.0721, 0.0213, 0.7867], ["Cl", "4a", 0.1807, 0.3022, 0.7779]], "relaxed_in": "r²SCAN+rVV10", "starting_structure": "a measured one from the Crystallography Open Database"}, "values": {"band_gap_eV": 6.22, "gap_type": "indirect", "valence_top_at": "near k = (0.5, 0.2, 0.39)", "conduction_bottom_at": "Γ", "least_direct_gap_eV": 6.26, "least_direct_gap_at": "near k = (0, 0.18, 0.15)", "band_gap_with_spin_orbit_eV": 6.22}, "ground_state": {"method": "r²SCAN+rVV10", "program": "dft", "energy_above_hull_meV_per_atom": 239, "band_gap_eV": 4.78, "magnetic_order": "none"}, "notes_on_the_results": {"notes": ["Spin–orbit coupling doesn't change the gap in r²SCAN on this structure, and so is taken not to change HSE06's.", "The remaining notes are on the crystal's structure and ground state.", "Its volume ends 8% smaller and its cell's c ends 7% shorter than in the measured structure from which it began. The calculation leaves out thermal and zero-point expansion."]}, "run_times": {"this_property": ["HSE06 single point with band energies (44 atoms, 15 k-points, bands at 9 k-points): 61 s on 16 vCPUs (Intel Xeon).", "r²SCAN single point (44 atoms, 16 k-points): 35 s on 4 vCPUs (Intel Xeon).", "r²SCAN single point (44 atoms, 60 k-points): 14 s on 16 vCPUs (AMD EPYC).", "r²SCAN single point with band energies, 2 runs (44 atoms, 16 k-points): 20 s (bands at 43 k-points) and 25 s (bands at 25 k-points) on 16 vCPUs.", "r²SCAN+SOC single point with band energies (44 atoms, 16 k-points, with a search for the band edges over many further k-points): 92 s on 16 vCPUs (AMD EPYC).", "Together these used 59 vCPU-minutes.", "Of these, the runs added for a study of the band edges with spin–orbit coupling (methods run: r²SCAN, r²SCAN+SOC) used 43 vCPU-minutes.", "A calculation may also rest on runs that weren't added for it."]}}